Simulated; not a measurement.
{"formula": "Ti5MoMn4", "space_group": "P4/mmm", "property": "magnetocrystalline anisotropy and orbital moments", "method": {"name": "r²SCAN with spin–orbit coupling, in the projected form, by second variation, summed by tetrahedra", "program": "dft", "known_error": "On 20 ferromagnetic metals in our tests, given their measured structures and orders, it had the measured easy direction for 16 and the anisotropy constant within a factor of two for 10, but another order can reverse its sign. r²SCAN has no unique form for spins that can tilt. On 60 random magnets with small cells, in the DFT code but with smearing, older PAW data and coarser k-meshes, the spin–orbit part in its multicollinear form, which we trust less, differed from the projected form's by a median of 21%, and had the other sign for 6. In the projected form, second variation came within 10% of self-consistent runs for 56 of the 58 of those that had both."}, "notes": ["The anisotropy is for 0 K, and includes the dipolar energy. We haven't tested the orbital moments against measurements.", "The remaining notes are on the crystal's structure and ground state.", "r²SCAN can give a metal moments that are too large, or that the real one lacks, and can choose the wrong order.", "r²SCAN's large moments on Mn made several metals' volumes over 5% too large in our tests."], "caution": "Some of these results are doubtful; see the notes after them.", "values": {"anisotropy_constant_MJ_per_m3": -0.12, "anisotropy_energy_meV_per_magnetic_atom": -0.029, "easy_plane_at_right_angles_to": "c", "direction_is_clear_of_the_k_point_error": true, "orbital_moments_μB": {"spins along c": {"Ti1": -0.011, "Ti2": -0.011, "Ti3": -0.017, "Mn1": 0.009, "Mn2": 0.008}, "spins along a": {"Ti1": -0.011, "Ti2": -0.01, "Ti3": -0.014, "Mn1": 0.007, "Mn2": 0.006}}}, "structure": {"cell": {"a": 3.153, "c": 15.162}, "sites": [["Ti", "1a", 0, 0, 0], ["Ti", "2g", 0, 0, 0.197], ["Ti", "2g", 0, 0, 0.4006], ["Mo", "1d", 0.5, 0.5, 0.5], ["Mn", "2h", 0.5, 0.5, 0.0994], ["Mn", "2h", 0.5, 0.5, 0.2932]], "relaxed_in": "r²SCAN", "starting_structure": "a calculated one from the Alexandria database"}, "ground_state": {"method": "r²SCAN", "program": "dft", "energy_above_hull_meV_per_atom": 21, "magnetic_order": "antiferromagnetic"}, "notes_on_the_results": {"notes": ["In the calculated order, spins are parallel out to 5.95 Å, and opposed in all of the Mn2–Mn2 pairs at 6.27 Å and in none of the Mn1–Mn1 pairs at 6.31 Å. An element's sites are numbered as they come in the structure. The real crystal's pattern can be another.", "Spin–orbit coupling is added to the collinear state by second variation. In r²SCAN the spin moments within atomic spheres are Ti1 ±1.03, Ti2 ±1.03, Ti3 ±0.50, Mn1 ±2.82, Mn2 ±3.13 μB. The magnetic atoms are taken to be those of Mn1 and Mn2.", "The spins lie in the plane at right angles to c. Along c they cost 0.0292 meV per magnetic atom more, so K = −0.124 MJ/m³, to within about 0.014 from the k-points and how they are summed.", "In meV per magnetic atom, the energy along a less that along c is made of −0.0008 from spin–orbit coupling in second variation with smearing, −0.0066 from removing the smearing and −0.0218 from the dipolar fields between the atoms (without a sample's shape). Half the change in each element's spin–orbit energy is Ti −0.0192, Mo +0.0209, Mn −0.0020. That splits what two elements cause together equally between them, and would add up to the first part if second order were exact. The shares leave out what removing the smearing adds, so they are at best a rough guide to which element causes the anisotropy.", "Orbital moments are means over a site's atoms, projected on orthogonalised (Löwdin) atomic orbitals, in second variation, and positive where parallel to the atom's spin.", "The elements' parts nearly cancel, so second variation may be far off a self-consistent result.", "The dipolar part is summed over the spin density of the run without spin–orbit coupling. It leaves out each atom's field on itself, taking an atom to be all the points that lie nearest to it. With touching spheres as the atoms, it would be −0.0199 meV per magnetic atom, in place of −0.0218.", "In its projected form, r²SCAN sees the spin density only along the direction that is being tested, so a tilt of the spins away from that direction has no exchange field.", "By the DFT code's own check, second variation's spin–orbit part may be off even in sign, through terms of higher order in the coupling or too coarse a k-mesh.", "The finest k-mesh has 1,296 points. The directions' energies are summed on it by tetrahedra, which have no smearing but converge more slowly with the k-mesh. The density, the spin and orbital moments and the elements' shares have a Gaussian smearing of 0.1 eV. The PAW data and the cutoff, of 528 eV, are the defaults of the DFT code."]}, "run_times": {"this_property": ["r²SCAN single point (20 atoms, 162 k-points, spin-polarised): 73 s on 8 vCPUs (Intel Xeon).", "NumPy and SciPy, dipolar sum over the spin density: 15 s on 8 vCPUs (Intel Xeon).", "r²SCAN single point with force-theorem magnetic anisotropy, continued from the converged state, 2 runs (20 atoms, 162 k-points, spin-polarised): 3.8 min and 11 min (1,296-point k-mesh for the non-self-consistent bands) on 8 vCPUs (Intel Xeon).", "Together these used 2.1 vCPU-hours."]}}